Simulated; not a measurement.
{"formula": "RbAgUTe3", "space_group": "Cmcm", "property": "electric field gradients and quadrupole couplings", "method": {"name": "r²SCAN+rVV10", "program": "dft", "known_error": "In our tests on 74 crystals, none a known magnet or with a U, 83 quadrupole couplings lay typically 10% from the measured ones, but small ones can be far off, and in four salts with nearly degenerate d orbitals Fe's Mössbauer splittings were mostly 1.6 to 3 times too large."}, "notes": ["The gradients are for atoms at rest. Vzz is the tensor's principal value of largest size. A coupling is the size of eQVzz/h, for the isotope's tabulated quadrupole moment Q (Stone, IAEA, INDC(NDS)-0833, 2021). A site's number counts its element's sites in the structure's order.", "Spin–orbit coupling is left out, which can move the gradients at and beside U and Te. In our tests it moved some heavy elements' by next to nothing, and Bi's in Bi₂Se₃ by over half.", "The gradients are those of the magnetic state, whose order, uneven filling of the orbitals or slight distortion can give a site a gradient or an asymmetry that the structure's symmetry forbids. Where it makes a site's atoms differ, the largest is given. An NQR line leaves out the hyperfine field of that order, which would split it.", "The remaining notes are on the crystal's structure and ground state.", "A partly filled 5f shell has several states in r²SCAN, and a calculation can end in one that is up to 0.1 eV per atom above the lowest, with another gap and another ranking of the magnetic orders.", "The ground state's moments on uranium are the spins alone, without the orbital moments that spin–orbit coupling brings. The real moments on uranium, and their order, may be quite different, or they may vanish.", "With moments on an open 5f shell, the gap in r²SCAN+rVV10 was typically one to two thirds of HSE06's in our tests, both without spin–orbit coupling, which may narrow them.", "With spin–orbit coupling a gap in r²SCAN+rVV10 is usually too narrow, so it needn't be nearer the real one than the gap without.", "r²SCAN+rVV10 can choose the wrong magnetic order, or give one to a crystal that really has none."], "caution": "Some of these results are doubtful; see the notes after them.", "structure": {"cell": {"a": 4.446, "b": 15.83, "c": 11.549}, "sites": [["Rb", "4c", 0, 0.2494, 0.25], ["Ag", "4c", 0, 0.5393, 0.25], ["U", "4a", 0, 0, 0], ["Te", "4c", 0, 0.9319, 0.25], ["Te", "8f", 0, 0.3679, 0.5473]], "relaxed_in": "r²SCAN+rVV10", "starting_structure": "a calculated one from the Open Quantum Materials Database"}, "values": {"sites": {"Rb": {"Vzz_1e21_V_per_m2": 0.69, "asymmetry": 0.28, "Vzz_axis": "along a", "isotope": "87Rb", "quadrupole_coupling_size_MHz": 2.23, "highest_NQR_line_MHz": 1.13}, "Ag": {"Vzz_1e21_V_per_m2": -1.7, "asymmetry": 0.42}, "U": {"Vzz_1e21_V_per_m2": null}, "Te1": {"Vzz_1e21_V_per_m2": 11.6, "asymmetry": 0.99}, "Te2": {"Vzz_1e21_V_per_m2": 16.3, "asymmetry": 0.36}}}, "ground_state": {"method": "r²SCAN+rVV10", "program": "dft", "energy_above_hull_meV_per_atom": 0, "magnetic_order": "antiferromagnetic"}, "notes_on_the_results": {"notes": ["In 10²¹ V/m², Vzz comes out as +16.6 (asymmetry 0.04) at U. That isn't given as a value, since the f shell may be partly filled, and this calculation can't be relied on for which of its orbitals are filled.", "Where the asymmetry is near 1, Vzz's sign and axis say little.", "The remaining notes are on the crystal's structure and ground state.", "The ground state's band edges weren't searched for again with spin–orbit coupling, so its gap with that may be too wide."]}, "run_times": {"this_property": ["r²SCAN+rVV10 single point with electric field gradients (24 atoms, 60 k-points, spin-polarised): 10 min on 32 vCPUs (Intel Xeon)."]}}